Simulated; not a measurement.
{"formula": "NaBiWTeO8", "space_group": "I-4", "property": "electric field gradients and quadrupole couplings", "method": {"name": "r²SCAN", "program": "dft", "known_error": "In our tests on 74 crystals, 83 quadrupole couplings of various elements lay typically 10% from the measured ones, and within 25% four times in five, though small ones can be far off."}, "notes": ["The gradients are for atoms at rest. Vzz is the tensor's principal value of largest size. A coupling is the size of eQVzz/h, for the isotope's tabulated quadrupole moment Q (Stone, IAEA, INDC(NDS)-0833, 2021, and for Bi arXiv:2503.19488). A site's number counts its element's sites in the structure's order. The gradients are calculated with harder PAW data than usual, which can change the gradients at elements other than Bi by about a tenth.", "Spin–orbit coupling is left out, which can move the gradients at and beside Bi, W and Te. In our tests it moved some heavy elements' by next to nothing, and Bi's in Bi₂Se₃ by over half.", "The remaining notes are on the crystal's structure and ground state.", "With spin–orbit coupling a gap in r²SCAN is usually too narrow, so it needn't be nearer the real one than the gap without."], "structure": {"cell": {"a": 5.3, "c": 11.414}, "sites": [["Na", "2a", 0, 0, 0], ["Bi", "2c", 0, 0.5, 0.25], ["W", "2b", 0, 0, 0.5], ["Te", "2d", 0, 0.5, 0.75], ["O", "8g", 0.1501, 0.238, 0.413], ["O", "8g", 0.1637, 0.742, 0.8355]], "relaxed_in": "r²SCAN", "starting_structure": "a calculated one from the Open Quantum Materials Database"}, "values": {"sites": {"Na": {"Vzz_1e21_V_per_m2": -0.33, "asymmetry": 0.0, "isotope": "23Na", "quadrupole_coupling_size_MHz": 0.819, "highest_NQR_line_MHz": 0.409}, "Bi": {"Vzz_1e21_V_per_m2": 0.066, "asymmetry": 0.0, "Vzz_axis": "along c", "isotope": "209Bi", "quadrupole_coupling_size_MHz": 0.675, "highest_NQR_line_MHz": 0.112}, "W": {"Vzz_1e21_V_per_m2": 6.75, "asymmetry": 0.0}, "Te": {"Vzz_1e21_V_per_m2": 7.59, "asymmetry": 0.0}, "O1": {"Vzz_1e21_V_per_m2": 3.3, "asymmetry": 0.09, "isotope": "17O", "quadrupole_coupling_size_MHz": 2.04, "highest_NQR_line_MHz": 0.612}, "O2": {"Vzz_1e21_V_per_m2": 15.4, "asymmetry": 0.26, "isotope": "17O", "quadrupole_coupling_size_MHz": 9.51, "highest_NQR_line_MHz": 2.81}}}, "ground_state": {"method": "r²SCAN", "program": "dft", "energy_above_hull_meV_per_atom": 36, "magnetic_order": "none"}, "notes_on_the_results": {"notes": ["By Löwdin's projections, Bi's p orbital along the axis of Vzz holds 0.47 electrons, and the two across it 0.48 each on average. These counts move charge from anions to cations, so they compare only between sites with like neighbours, and to about 0.03 electron. In our tests an imbalance of under 0.2 electron followed the gradient poorly.", "The remaining notes are on the crystal's structure and ground state.", "Without spin–orbit coupling, a wide gap in r²SCAN of an oxide of Bi is typically within about 10% of the measured edge of absorption."]}, "run_times": {"this_property": ["r²SCAN single point with electric field gradients (12 atoms, 245 k-points, 800 eV cutoff): 58 s on 4 vCPUs (Intel Xeon).", "r²SCAN single point (12 atoms, 245 k-points): 20 s on 4 vCPUs (Intel Xeon).", "Together these used 5.2 vCPU-minutes."]}}